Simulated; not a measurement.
{"formula": "Cu3PSe4", "space_group": "I-42m", "property": "piezoelectric response", "method": {"name": "r²SCAN, from the Berry phases and stresses of strained cells, the Born charges and the vibrations at Γ, at 0 K", "program": "dft", "known_error": "In our tests of r²SCAN on three crystals like wurtzite, d₃₃ was 2 to 20% from the measured one, and a soft crystal's coefficients, or those whose electrons' and atoms' parts largely cancel, can be much further off."}, "notes": ["The coefficients are the independent ones of one domain, in Voigt's notation, with x along a and y in the plane of a and b. e is for a held strain, and d for a free crystal. Both change sign in the inverted crystal.", "The remaining notes are on the crystal's structure and ground state.", "r²SCAN puts Cu's and Ag's filled d levels too high, so such a compound's gap is typically 0.6 to 1.1 eV too narrow, and can close."], "caution": "Some of these results are doubtful; see the notes after them.", "values": {"largest_longitudinal_e_C_per_m2": null, "largest_longitudinal_d_pC_per_N": null, "largest_shear_d_pC_per_N": null, "size_of_hydrostatic_d_pC_per_N": null, "largest_longitudinal_g_mV_m_per_N": null, "largest_thickness_coupling_k2_percent": null, "largest_shear_thickness_coupling_k2_percent": null, "largest_clamped_film_e31f_C_per_m2": null, "largest_harvesting_figure_GPa": null, "e_C_per_m2": null, "d_pC_per_N": null}, "structure": {"cell": {"a": 5.497, "c": 10.826}, "sites": [["Cu", "2a", 0, 0, 0], ["Cu", "4d", 0, 0.5, 0.25], ["P", "2b", 0, 0, 0.5], ["Se", "8i", 0.239, 0.239, 0.3767]], "relaxed_in": "r²SCAN", "starting_structure": "a calculated one from the Open Quantum Materials Database"}, "ground_state": {"method": "r²SCAN", "program": "dft", "energy_above_hull_meV_per_atom": 0, "magnetic_order": "none"}, "notes_on_the_results": {"notes": ["The numbers that follow are only as calculated, and are too unsure to count as results. In r²SCAN the least direct gap is only 0.28 eV, under our limit of 0.3 eV, below which the response to a field may not be converged.", "Piezoelectric stress coefficients, with x along a and y in the plane of a and b: e₁₄ = −0.04 and e₃₆ = 0.07 C/m². Strain coefficients, for a free crystal, as calculated but too unsure to count: d₁₄ = −1.0 and d₃₆ = 1.8 pC/N.", "Elastic constants, with the atoms free and no field: C₁₁ = 98.6, C₁₂ = 57.9, C₁₃ = 61.2, C₃₃ = 95.1, C₄₄ = 42.1 and C₆₆ = 40.6 GPa.", "The longitudinal e is largest in size along (x, y, z) = (0.58, 0.58, 0.58), at −0.01 C/m². Of that, +0.64 comes from the electrons with the atoms held, and −0.65 from the atoms' shifts.", "A plate's most nearly longitudinal thickness vibration has a coupling k² of under 0.1%, however the plate is cut. A shear thickness vibration's k² is under 0.1% in any cut.", "In a film that its substrate holds in the plane, the transverse coefficient e₃₁,f, which is the charge on its faces for a stretch in the plane, is up to 0.08 C/m² in size, with the film's normal along (x, y, z) = (0.26, 0.26, 0.93). With that normal, e₃₁,f is +0.08 C/m² for a stretch along (x, y, z) = (0.66, 0.66, −0.37), against −0.06 for one across that. Of the +0.08, +0.32 comes from the electrons with the atoms held, and −0.24 from the atoms' shifts, to which the vibration at 354 cm⁻¹ (84% P and 14% Se, by kinetic energy) gives −0.19. The harvesting figure e₃₁,f²/ε is under 0.1 GPa.", "In size, the largest longitudinal d is 0.1 pC/N, along (x, y, z) = (0.58, 0.58, 0.58). The largest voltage coefficient g of a plate with electrodes on its faces, which is d over the free crystal's permittivity, both along its normal, is 0.3 mV m/N, along (x, y, z) = (0.58, 0.58, 0.58). The largest shear coefficient of any cut is 1.8 pC/N in size, with the field along c, and the shear in the plane normal to the field. The crystal isn't polar, so an equal pressure on all sides gives no polarisation.", "No total e here reaches 0.1 C/m², and two programs' values can differ by 0.02 C/m², so e and the figures that follow from it are rough.", "A run warned that its k-mesh is coarse for the Berry phase, since the states at two neighbouring points overlap by only 0.78. So e and the figures that follow from it may be off, by an amount that we haven't tested."]}, "run_times": {"this_property": ["r²SCAN DFPT Γ-point phonons, permittivity and Born charges with their ground state (8 atoms, 245 k-points, further k-points of its own for the field's response): 82 s on 16 vCPUs (AMD EPYC).", "r²SCAN single point with Berry-phase polarisation, 3 runs (8 atoms, 9×9×9 k-mesh): 31 to 49 s each on 4 vCPUs (AMD EPYC), summing to 2.1 min.", "r²SCAN single point with Berry-phase polarisation, 2 runs (8 atoms, 9×9×9 k-mesh): 23 s each on 16 vCPUs.", "Together these used 43 vCPU-minutes."]}}